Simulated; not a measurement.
{"formula": "Ti5Ta5Mo2", "space_group": "C2/m", "property": "relaxed structure and formation energy", "method": {"name": "r²SCAN", "program": "dft", "known_error": "On alloys and other crystals with few anions or none in our tests, it missed measured formation enthalpies by 0.05 eV per atom and volumes by 1.5% on average. Its competing phases and elements may have used any of our builds. Put on one zero, their energies agreed within 0.13 meV per atom in nine of ten, but about one magnetic run in fifty ended in another state."}, "notes": ["A learned potential took the relaxation's first steps, and DFT finished it. No distortion of lower symmetry was looked for, except any that an order of spins or orbitals brings, so the crystal may be unstable against one.", "The values with spin–orbit coupling rest on a further run, with no atom moved. All the others leave it out.", "The hull is built from a list of measured and predicted phases of these elements, in the same method. Most of those were relaxed by a learned potential and then loosely by DFT, which in a few left the potential's cell as it was.", "In our tests the cohesive energies of 22 transition metals missed by 0.4 eV per atom on average, and a compound carries its elements' errors in proportion.", "The states at the Fermi level are averaged over about 0.1 eV.", "A label such as Ti1 counts that element's sites, in the structure's order.", "The formation energy is relative to ω-Ti (lower in r²SCAN than its usual form), bcc Ta and bcc Mo.", "Our list of phases has no other structure of this formula, so none was compared."], "values": {"formation_energy_eV_per_atom": -0.014, "energy_above_hull_meV_per_atom": 68, "cohesive_energy_eV_per_atom": 6.22, "band_gap_eV": 0.0, "states_at_fermi_level_per_eV_per_atom": 1.19, "unenhanced_sommerfeld_coefficient_mJ_per_K2_per_mol_of_atoms": 2.8, "density_g_per_cm3": 10.79, "volume_Å3_per_atom": 17.13, "magnetic_order": "none", "formation_energy_with_spin_orbit_eV_per_atom": -0.018, "band_gap_with_spin_orbit_eV": 0.0, "states_at_fermi_level_with_spin_orbit_per_eV_per_atom": 1.18, "dimensions_of_bonding": 3, "is_polar": false, "nearest_neighbours_Å": {"Ta–Mo": 2.69, "Ti–Mo": 2.74, "Ti–Ta": 2.77, "Ta–Ta": 2.81}, "neighbours": {"Ti1": "4 Mo at 2.83 Å, 4 Ti (2 at 2.88 and 2 at 3.19 Å) and 6 Ta (2 at 2.90 and 4 at 3.14 Å)", "Ti2": "3 Mo (1 at 2.74 and 2 at 2.75 Å), 5 Ta at 2.84 to 3.32 Å and 6 Ti at 2.86 to 3.19 Å", "Ti3": "7 Ta at 2.77 to 3.15 Å, 4 Ti (1 at 2.86 and 3 at 2.88 Å) and 3 Mo (1 at 3.26 and 2 at 3.33 Å)", "Ta1": "6 Ti (2 at 2.78 and 4 at 3.32 Å), 6 Ta (4 at 2.81 and 2 at 3.25 Å) and 2 Mo at 2.81 Å", "Ta2": "6 Ta (5 at 2.81 to 2.87 and 1 at 3.24 Å), 6 Ti at 2.84 to 3.15 Å and 2 Mo at 3.34 Å", "Ta3": "2 Mo at 2.69 and 2.74 Å, 6 Ti at 2.77 to 3.26 Å and 6 Ta (3 at 2.82 to 2.87 and 3 at 3.25 to 3.51 Å)", "Mo": "5 Ta (3 at 2.69 to 2.81 and 2 at 3.34 Å), 8 Ti (5 at 2.74 to 2.83 and 3 at 3.26 to 3.33 Å) and 1 Mo at 3.32 Å"}, "lowest_mixture_of_other_formulas": [{"formula": "Ta5Mo2", "space_group": "C2/m", "share_of_atoms": 0.583, "formation_energy_eV_per_atom": -0.141, "structure_is_from": "Alexandria"}, {"formula": "Ti", "share_of_atoms": 0.417}], "energy_above_that_mixture_meV_per_atom": 68}, "structure": {"cell": {"a": 13.729, "b": 4.58, "c": 7.942, "beta": 124.59}, "sites": [["Ti", "2a", 0, 0, 0], ["Ti", "4i", 0.1707, 0, 0.848], ["Ti", "4i", 0.2541, 0, 0.2699], ["Ta", "2d", 0, 0.5, 0.5], ["Ta", "4i", 0.0905, 0, 0.4306], ["Ta", "4i", 0.3448, 0, 0.6917], ["Mo", "4i", 0.4132, 0, 0.0833]], "relaxed_in": "r²SCAN", "before_relaxation": {"source": "a calculated one from the Alexandria database", "space_group": "C2/m", "cell": {"a": 13.773, "b": 4.594, "c": 7.981, "beta": 124.9}, "sites": [["Ti", "2a", 0, 0, 0], ["Ti", "4i", 0.1706, 0, 0.8478], ["Ti", "4i", 0.2538, 0, 0.2668], ["Ta", "2d", 0, 0.5, 0.5], ["Ta", "4i", 0.0897, 0, 0.4294], ["Ta", "4i", 0.344, 0, 0.6893], ["Mo", "4i", 0.4126, 0, 0.0822]]}}, "notes_on_the_results": {"notes": ["No lower state came from starting with parallel or opposed spins. The first, coarse run had moments, which died in the relaxation."]}, "run_times": {"relaxation_and_ground_state": ["The learned potential PET-MAD, first guess at the structure, which DFT may not use (12 atoms): 11 s on 4 vCPUs (Intel Xeon).", "r²SCAN single point, 2 runs (12 atoms): 18 s (45 k-points, spin-polarised) and 18 s (192 k-points, light settings) on 4 vCPUs (AMD EPYC).", "r²SCAN single point, 19 runs: from 6 s (12 atoms, 240 k-points, light settings) to 60 s (24 atoms, 120 k-points, spin-polarised, light settings) on 16 vCPUs, summing to 7.0 min.", "r²SCAN relaxation, 2 runs (12 atoms, 192 k-points, spin-polarised, 7 steps): 20 to 42 s each on 16 vCPUs (AMD EPYC).", "r²SCAN single point with band energies (12 atoms, 240 k-points, bands at 298 k-points): 21 s on 16 vCPUs (AMD EPYC).", "r²SCAN single point with density of states (12 atoms, 108 k-points, 864-point k-mesh for the density of states): 11 s on 16 vCPUs (AMD EPYC).", "r²SCAN+SOC single point with density of states (12 atoms, 108 k-points, 864-point k-mesh for the density of states): 31 s on 16 vCPUs (AMD EPYC).", "Together these used 2.5 vCPU-hours."]}}